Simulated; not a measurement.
{"formula": "RbCeS2", "space_group": "R-3m", "property": "band gap", "method": {"name": "HSE06, without phonons or spin–orbit coupling", "program": "dft", "known_error": "We have no test on such magnets, and in our tests on 44 magnetic insulators of 3d metals HSE06 missed the measured gap by 0.7 eV on average."}, "notes": ["The least direct gap is taken within one spin.", "HSE06's band edges were sought on its k-mesh, at points where the ground state's bands lie at or near their edges, and where its own levels pointed to a narrower gap. So a place that symmetry doesn't fix is usually taken from those bands, and is only rough.", "Coordinates of k are in the reciprocal axes of the conventional cell.", "The remaining notes are on the crystal's structure and ground state.", "r²SCAN leaves the 4f electron of trivalent Ce at the Fermi level, which can make an insulator a metal. A partly filled 4f shell has several states in r²SCAN, and a calculation can end in one that is up to 0.1 eV per atom above the lowest.", "r²SCAN+rVV10 can choose the wrong magnetic order, or give one to a crystal that really has none."], "caution": "The crystal's structure or ground state is in some doubt; see the notes after the results.", "structure": {"cell": {"a": 4.243, "c": 22.773}, "sites": [["Rb", "3a", 0, 0, 0], ["Ce", "3b", 0, 0, 0.5], ["S", "6c", 0, 0, 0.2331]], "relaxed_in": "r²SCAN+rVV10", "starting_structure": "a measured one from the Crystallography Open Database"}, "values": {"band_gap_eV": 2.97, "gap_type": "indirect, but nearly direct", "valence_top_at": "near k = (0.33, 0.33, 0)", "conduction_bottom_at": "zone-boundary point k = (0, 0.5, 1)", "least_direct_gap_eV": 2.98, "least_direct_gap_at": "zone-boundary point k = (0, 0.5, 1)"}, "ground_state": {"method": "r²SCAN+rVV10", "program": "dft", "energy_above_hull_meV_per_atom": 0, "band_gap_eV": 0.8, "magnetic_order": "ferromagnetic", "kind_of_order_is_decided_in_this_method": false}, "notes_on_the_results": {"notes": ["Both edges belong to the majority spin.", "The remaining notes are on the crystal's structure and ground state.", "The magnetic order is undecided, since the lowest states are too close to rank with confidence.", "The gap depends on the order: in r²SCAN+rVV10 and on the same k-points, another state, with opposed spins and no net moment, has a gap that is 0.07 eV wider."]}, "run_times": {"this_property": ["HSE06 single point with band energies (4 atoms, 64 k-points, bands at 3 k-points, spin-polarised): 34 s on 16 vCPUs (AMD EPYC)."]}}